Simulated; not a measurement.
{"formula": "MnRuZn2", "space_group": "I4/mmm", "property": "magnetic ground state among collinear orders", "method": {"name": "r²SCAN", "program": "dft", "known_error": "On metals of V to Ni other than oxides and halides in our tests, it told rightly whether a magnet has a net moment or is an antiferromagnet in 82 of 96, made strong magnets' net moments 14% too large on average, and gave moments to 13 of 22 that have no magnetic order. Its competing phases and elements may have used any of our builds. Put on one zero, their energies agreed within 0.13 meV per atom in nine of ten, but about one magnetic run in fifty ended in another state."}, "notes": ["The moments are spins alone, and a site's is that within a sphere whose radius is about 0.4 of its atom's shortest bond.", "The polarisation is averaged over about 0.1 eV.", "Moments that are too large can reverse the polarisation's sign, as they do in iron.", "In our tests r²SCAN made most magnetic metals' net moments too large, a few by over half. A weak moment can be several times too large, and even a large one may not be real."], "caution": "Some of these results are doubtful; see the notes after them.", "values": {"magnetic_order": "ferromagnetic", "kind_of_order_is_decided_in_this_method": true, "net_moment_μB_per_formula_unit": 4.54, "magnetisation_T": 0.97, "site_moments_μB": {"Mn": 3.79, "Ru": 0.8, "Zn": -0.05}, "spin_polarisation_at_fermi_level_percent": 12, "list_of_orders": [{"order": "parallel spins", "energy_meV_per_magnetic_atom": 0}, {"order": "spins opposed in none of the Mn–Mn pairs at 3.78 Å and half at 4.66 Å", "energy_meV_per_magnetic_atom": 83}, {"order": "spins opposed in none of the Mn–Mn pairs at 3.78 Å and all at 4.66 Å", "energy_meV_per_magnetic_atom": 171}, {"order": "spins opposed in all of the Mn–Mn pairs at 3.78 Å and half at 4.66 Å", "energy_meV_per_magnetic_atom": 200}]}, "structure": {"cell": {"a": 3.787, "c": 7.623}, "sites": [["Mn", "2a", 0, 0, 0], ["Ru", "2b", 0, 0, 0.5], ["Zn", "4d", 0, 0.5, 0.25]], "relaxed_in": "r²SCAN", "starting_structure": "a calculated one from the Alexandria database"}, "ground_state": {"method": "r²SCAN", "program": "dft", "energy_above_hull_meV_per_atom": 0}, "notes_on_the_results": {"notes": ["By their coarse meshes of k-points, the list's energies can be several meV off.", "This is the lowest state found from seven collinear starts. The list's distances and energies, per Mn, are from rougher runs with fewer k-points, on the structure relaxed from parallel spins. With the two compared states relaxed and with the full k-points, the best other state of short period (spins opposed in none of the pairs at 3.78 Å and all at 4.66 Å) lies 167 meV per Mn higher. An order that turns over less often, as with two layers up and two down, or unevenly, as with one spin in four, lies closer to parallel spins, at +83 meV per Mn in the rougher runs, but isn't counted as the best other state. The list leaves out further states, from +207 up.", "The ground state leaves out spin–orbit coupling, which is strong on Ru, and can change or remove the moments, and with them the order and any gap."]}}